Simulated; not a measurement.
{"formula": "La2CoC", "space_group": "Immm", "property": "a calculation that gave no result", "of": {"calculation": "the spins' linear response", "settings": {"transition": "Néel", "functional": "r2SCAN"}}, "method": {"name": "the spins' linear response, for the crystal as relaxed in r²SCAN+rVV10", "program": "dft"}, "notes": ["The remaining notes are on the crystal's structure and ground state.", "r²SCAN puts the magnetic metals Cr, Fe and Co too low in energy beside many of their compounds, so one that has been made can seem unstable, most of all where that element is among its competing phases.", "r²SCAN+rVV10 can give a metal moments that are too large, or that the real one lacks, and can choose the wrong order."], "structure": {"cell": {"a": 3.621, "b": 3.766, "c": 14.248}, "sites": [["La", "4i", 0, 0, 0.3756], ["Co", "2a", 0, 0, 0], ["C", "2b", 0, 0.5, 0.5]], "relaxed_in": "r²SCAN+rVV10", "starting_structure": "a calculated one from the Alexandria database"}, "ground_state": {"method": "r²SCAN+rVV10", "program": "dft", "energy_above_hull_meV_per_atom": 17, "magnetic_order": "antiferromagnetic"}, "notes_on_the_results": {"notes": ["The calculation in r²SCAN gave no ordering temperature. The response couldn't be completed, as happens where a moment dies on the finer mesh or the state is unstable, so there are no values."]}, "run_times": {"this_calculation": ["r²SCAN single point (8 atoms, 100 k-points, spin-polarised, light settings): 19 s on 4 vCPUs (AMD EPYC).", "r²SCAN single point with exchange couplings, stopped by an error (8 atoms, 702 k-points, spin-polarised): 3.8 min on 16 vCPUs (AMD EPYC).", "Together these used 62 vCPU-minutes."]}}